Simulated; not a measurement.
{"property": "the formation energy and dipole of a step, from a vicinal face", "crystal": "fcc Ni", "terrace": "(111)", "step": "the B step (close-packed, with a triangular microfacet)", "vicinal_face": "(775)", "PBEsol_sizes_ang": {"terraces' width": 13.43, "step's period": 2.45, "step's height": 2.0}, "series": ["The B step (close-packed, with a triangular microfacet) on Ni(111), by the terraces' width", "The B step (close-packed, with a triangular microfacet) between (111) terraces, on the (775) faces of fcc crystals, by the crystal"], "method": "Plane-wave PAW DFT in VASP 6.6.1, in r²SCAN+rVV10, PBEsol, RPBE and LDA, with the dataset Ni (made for PBE), a cutoff of 400 eV and 0.3 eV of first-order Methfessel–Paxton smearing, from which the energies are extrapolated to none. In rVV10, b is 11.95. PBEsol relaxed the atoms, keeping their symmetry, until no force passed 0.005 eV/Å, with rough real-space projectors and 24 k-points in the whole zone. Each method's energy is a single point on that structure, stretched to the method's own bulk lattice, on 120 k-points in PBEsol and as dense a mesh in the others. Each slab's energy includes a small correction for the truncation of its Ewald sum. The runs began ferromagnetic, with collinear spins. There is no spin–orbit, zero-point or thermal term. No reconstruction was tried, though some real faces and edges have one.", "definitions": "A vicinal face is a regular staircase of terraces and steps, each one layer high. The step's energy is the face's energy less that of its terraces, for each period or length of step, so it includes the steps' interaction at this spacing. The terraces' part is read from a straight line through the energies of relaxed flat slabs of 4 to 13 layers, whose single points have 2025 k-points, at as many Ni atoms for the area projected on the terrace. That fit, and the mean that gives the terrace's work function, weight the thicker slabs more. The dipole is the fall in the work function from the flat terrace's, times the face's area for each period of step and the vacuum's permittivity, and is positive with its positive end outward. Each slab was cut from the bulk crystal with a centre of inversion, so that its two faces are alike, and no atom is held. Lengths are in Å, and atoms are listed from the outermost in. Neighbours are those within 2.94 Å as cut. An atom's move and the mean change in its distances to them are from the slab as cut. Its d centre is the mean energy of its filled d states, relative to the Fermi level. Its moment is that within its PAW sphere.", "known_errors": "This method missed our check against 13 measured step energies, some of which are free energies at high temperature. r²SCAN+rVV10's median error was 17% (PBEsol 11%, LDA 14%, RPBE 41%), within our mark of 20%, but only 61% of clearly different pairs came in the right order, where we asked for 80%. Its eight values on Cu, Ag, Pt and Pb were all within 20%, and two on TiN(100) within 31%. On Nb(110) it was five times the measured value, whose surface probably held oxygen. Its dipoles were 28% under the measured one on Cu(111), and 76% under on Pt(111). In PBEsol tests, steps' energies on Cu(111), Cu(100), Ru(0001), Mo(110) and Ir(111) stayed within ±1.5% in slabs 16 to 24 Å thick. Al's were up to 17% higher at 18 Å than at 24 Å with a denser k-mesh and wider smearing, and their dipoles were up to 3.5 times as large, or of the other sign. From 24 to 36 Å, four of Al's then stayed within ±3%, though their dipoles still moved by 10 to 28%. One on Ir(110) varied by ±9% from 18 to 30 Å, one on Pb(100) by ±10% from 18 to 24 Å, and one on Pb(111) by ±13% from 18 to 36 Å. On wide terraces of Cu and Ag, a k-mesh 1.7 times as dense each way moved them by 1 to 3%. Relaxing in each method moved those on Cu, Ru, Mo and TiN(100) by at most 0.5%. None of 13 steps found a lower structure when shaken in a cell twice as long.", "step_energy_meV_per_period": {"r²SCAN+rVV10": 417, "PBEsol": 415, "RPBE": 328, "LDA": 443}, "step_energy_meV_per_ang": {"r²SCAN+rVV10": 169.9, "PBEsol": 169.7, "RPBE": 130.5, "LDA": 182.8}, "agreement": "The methods agree on its sign, and their range is 29% of their mean.", "changes_in_PBEsol's_energy_per_period_in_numerical_checks": {"a slab about 13 Å thick in place of 18": "+2 meV (0%)", "a k-mesh about 1.25 times as coarse each way": "+2 meV (0%)", "the two flat slabs of the nearest thicknesses in place of the line through all": "+0 meV (0%)"}, "vicinal_face's_surface_energy_J_per_m2": {"r²SCAN+rVV10": 2.6, "PBEsol": 2.473, "RPBE": 1.815, "LDA": 2.69}, "vicinal_face's_work_function_eV": {"r²SCAN+rVV10": 4.77, "PBEsol": 5.02, "RPBE": 4.66}, "step_dipole_debye_per_period": {"r²SCAN+rVV10": 0.174, "PBEsol": 0.168, "RPBE": 0.153}, "left_out": "That work function and the dipole aren't given in LDA, where the runs met their tolerance on the energy before the densities had settled enough for those.", "change_in_PBEsol's_dipole_on_the_thinner_slab": "-0.006 debye (3%)", "in_PBEsol": {"missing_neighbours_per_period_beyond_the_terraces'": 2.0, "estimate_from_the_terrace's_energy_and_square_roots_of_neighbour_counts_meV_per_period": 557, "fall_in_the_step's_energy_by_relaxation_meV_per_period": 57, "slab": {"face": "(775)", "atoms": {"Ni": 57}, "thickness_in_the_terrace's_layers": 9.0, "cell_ang": [[2.448, 0.0, 0.0], [1.224, 13.575, 0.0], [0.0, 0.0, 29.5]], "upper_face's_atoms_that_lack_neighbours": ["Ni at 2.45 4.35 23.38; 7 neighbours; moved by +0.00 -0.07 -0.11; bonds -1.8%; d centre -1.69 eV; 0.74 μB", "Ni at 1.22 2.29 23.13; 9 neighbours; moved by +0.00 -0.03 -0.05; bonds -0.8%; d centre -1.84 eV; 0.69 μB", "Ni at 2.45 0.22 22.82; 9 neighbours; moved by +0.00 +0.00 -0.05; bonds -0.6%; d centre -1.83 eV; 0.67 μB", "Ni at 2.45 11.70 22.52; 9 neighbours; moved by +0.00 +0.01 -0.03; bonds -0.5%; d centre -1.81 eV; 0.67 μB", "Ni at 1.22 9.62 22.23; 9 neighbours; moved by +0.00 +0.02 -0.02; bonds -0.5%; d centre -1.82 eV; 0.68 μB", "Ni at 2.45 7.53 21.94; 9 neighbours; moved by +0.00 +0.03 +0.01; bonds -0.5%; d centre -1.82 eV; 0.69 μB", "Ni at 1.22 5.46 21.65; 11 neighbours; moved by +0.00 +0.06 +0.04; bonds -0.1%; d centre -2.02 eV; 0.63 μB"]}}, "terrace's_surface_energy_J_per_m2": {"r²SCAN+rVV10": 2.426, "PBEsol": 2.298, "RPBE": 1.683, "LDA": 2.5}, "terrace's_work_function_eV": {"r²SCAN+rVV10": 4.96, "PBEsol": 5.21, "RPBE": 4.83, "LDA": 5.5}, "bulk_lattices_ang": {"r²SCAN+rVV10": {"a": 3.47}, "PBEsol": {"a": 3.462}, "RPBE": {"a": 3.554}, "LDA": {"a": 3.426}}, "bulk_moments_muB": {"r²SCAN+rVV10": 0.73, "PBEsol": 0.63, "RPBE": 0.66, "LDA": 0.6}, "run_times": ["r²SCAN+rVV10 fit of a bulk lattice, in VASP (1 atoms): 470 s on 16 vCPUs (AMD EPYC).", "PBEsol fit of a bulk lattice, in VASP (1 atoms): 123 s on 16 vCPUs (AMD EPYC).", "RPBE fit of a bulk lattice, in VASP (1 atoms): 62 s on 16 vCPUs (Intel Xeon).", "LDA fit of a bulk lattice, in VASP (1 atoms): 122 s on 16 vCPUs (AMD EPYC).", "PBEsol relaxation of a slab, in VASP, 2 runs (41 to 57 atoms): 1,234 to 3,135 s each on 32 vCPUs (AMD EPYC, Intel Xeon).", "r²SCAN+rVV10 single point of a slab, in VASP (57 atoms): 15,705 s on 32 vCPUs (AMD EPYC).", "PBEsol relaxation of a slab, in VASP, 10 runs (4 to 13 atoms): 81 to 776 s each on 16 vCPUs (AMD EPYC).", "r²SCAN+rVV10 single point of a slab, in VASP, 12 runs (4 to 13 atoms): 374 to 4,939 s each on 16 vCPUs (AMD EPYC, Intel Xeon).", "PBEsol single point of a slab, in VASP, 3 runs (41 to 57 atoms): 4,248 to 9,204 s each on 32 vCPUs (AMD EPYC, Intel Xeon).", "PBEsol single point of a slab, in VASP, 10 runs (4 to 13 atoms): 95 to 1,869 s each on 16 vCPUs (AMD EPYC).", "RPBE single point of a slab, in VASP (57 atoms): 5,831 s on 32 vCPUs (AMD EPYC).", "RPBE single point of a slab, in VASP, 10 runs (4 to 13 atoms): 90 to 1,719 s each on 16 vCPUs (AMD EPYC).", "LDA single point of a slab, in VASP (57 atoms): 7,117 s on 32 vCPUs (Intel Xeon).", "LDA single point of a slab, in VASP, 12 runs (4 to 13 atoms): 121 to 2,387 s each on 16 vCPUs (AMD EPYC, Intel Xeon)."]}